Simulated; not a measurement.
{"formula": "CeGdO2Br2", "space_group": "P4mm", "property": "magnetic ground state among collinear orders", "method": {"name": "r²SCAN+rVV10", "program": "dft", "known_error": "On compounds of Ce, Yb and the actinides in our tests, it told rightly whether a magnet has a net moment or is an antiferromagnet in 29 of 41, and gave moments to 30 of 43 that have no magnetic order. Its competing phases and elements may have used any of our builds. Put on one zero, their energies agreed within 0.13 meV per atom in nine of ten, but about one magnetic run in fifty ended in another state."}, "notes": ["The moments are spins alone, and a site's is that within a sphere whose radius is about 0.4 of its atom's shortest bond.", "r²SCAN leaves the 4f electron of trivalent Ce at the Fermi level, which can make an insulator a metal. A partly filled 4f shell has several states in r²SCAN, and a calculation can end in one that is up to 0.1 eV per atom above the lowest.", "Beside the open 4f shell of trivalent Ce, Eu or Yb, the gap in r²SCAN+rVV10 usually opens at the 4f levels, and was 4 to 8 times too narrow in our tests on five oxides.", "The moment on Ce is the spin alone, without the orbital moment, which opposes the spin and is usually larger."], "caution": "Some of these results are doubtful; see the notes after them.", "structure": {"cell": {"a": 3.986, "c": 7.71}, "sites": [["Ce", "1a", 0, 0, 0], ["Gd", "1b", 0.5, 0.5, 0.3046], ["O", "2c", 0.5, 0, 0.1598], ["Br", "1a", 0, 0, 0.5059], ["Br", "1b", 0.5, 0.5, 0.8013]], "relaxed_in": "r²SCAN+rVV10", "starting_structure": "a calculated one from the Open Quantum Materials Database"}, "values": {"magnetic_order": "ferrimagnetic", "kind_of_order_is_decided_in_this_method": false, "net_moment_μB_per_formula_unit": 6.0, "magnetisation_T": 0.57, "site_moments_μB": {"Ce": -0.93, "Gd": 6.85}, "list_of_orders_from_another_structure_or_filling": [{"order": "spins opposed in half of the Ce–Gd pairs at 3.67 Å, half of the Ce–Ce pairs at 3.97 Å and half of the Ce–Gd pairs at 6.14 Å", "energy_meV_per_magnetic_atom": -43}, {"order": "the ground state's order (spins opposed in all of the Ce–Gd pairs at 3.67 Å, none of the Ce–Ce pairs at 3.97 Å and all of the Ce–Gd pairs at 6.14 Å)", "energy_meV_per_magnetic_atom": -2.6}, {"order": "parallel spins", "energy_meV_per_magnetic_atom": 0}]}, "ground_state": {"method": "r²SCAN+rVV10", "program": "dft", "energy_above_hull_meV_per_atom": 12}, "notes_on_the_results": {"notes": ["By their coarse meshes of k-points, the list's energies can be several meV off.", "The magnetic order is undecided, since the lowest states are too close to rank with confidence. One of them has opposed spins and no net moment, and the values are for another. Spins are opposed in all of the Ce–Gd pairs at 3.67 Å and in none of the Ce–Ce pairs at 3.99 Å.", "This is the lowest state found from seven collinear starts. The list's distances and energies, per Ce or Gd atom, are from rougher runs with fewer k-points, on the structure to which parallel spins first relaxed. With the two compared states relaxed and with the full k-points, this state lies 0.8 meV per Ce or Gd atom below parallel spins. The gap depends on the order: in r²SCAN+rVV10 and on the same k-points, another state, with opposed spins and no net moment, has a gap that is 0.16 eV wider. The list leaves out further states, from 0.0 up.", "Parallel spins gain 73 meV per Ce or Gd atom by a distortion that changes the crystal's symmetry, to which an opposed order led, and the comparison allows for that. Much of that gain may come from another filling of the f orbitals, and not from the atoms' moves.", "The list is from before parallel spins gained 73 meV per Ce or Gd atom, so its differences hold much of that gain, and aren't couplings of the spins."]}}